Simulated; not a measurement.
{"material": "amorphous Mo₅₈N₂₄Si₁₂B₆", "nominal_atomic_percent": {"B": 6.0, "Mo": 58.0, "N": 24.0, "Si": 12.0}, "how_its_cells_were_made": "The learned potential PET-MAD-S 1.6 cooled 6 melts of about 100 atoms (starting temperature 3400 to 3700 K) at 94 to 100 K/ps, with its pressure corrected to DFT's, to 45% of their starting temperature, and then to 300 K in a few ps. VASP, in r²SCAN at one k-point, without spin, then relaxed each glass's atoms and volume at 0 K. Springs keep nitrogen atoms from pairing while a cell is hot, so a real melt might lose that nitrogen as gas. So fast a quench leaves more disorder than a real glass has, and the composition may really crystallise or unmix. A quench can leave far fewer Si–N bonds than a sputtered film has.", "cell": "Number 4 of 6. One cell's values scatter about the glass's.", "atoms_in_the_cell": {"B": 6, "Mo": 58, "N": 24, "Si": 12}, "structure": {"method": "A learned potential's quench, relaxed in r²SCAN by VASP.", "cubic_cell_side_angstrom": 10.896, "positions_angstrom": {"B": [[8.29, 6.29, 3.06], [7.22, 7.09, 1.72], [0.06, 8.41, 8.08], [10.16, 10.49, 9.81], [4.01, 6.82, 2.48], [8.61, 0.26, 9.76]], "Mo": [[1.22, 1.51, 5.51], [5.45, 9.25, 10.05], [6.05, 6.47, 3.52], [9.98, 10.79, 4.1], [1.85, 8.65, 6.43], [3.18, 6.54, 6.83], [6.93, 10.66, 8.21], [4.31, 4.45, 2.15], [0.45, 4.31, 9.64], [0.77, 10.74, 8.3], [3.31, 8.15, 4.14], [3.05, 4.92, 10.59], [9.53, 7.23, 1.24], [5.49, 8.7, 2.18], [7.54, 0.22, 2.85], [3.83, 2.74, 5.48], [3.85, 10.85, 5.09], [0.51, 8.78, 10.28], [9.37, 4.31, 7.1], [9.26, 2.56, 4.17], [1.23, 4.08, 6.03], [2.8, 10.73, 10.56], [4.81, 6.86, 9.23], [5.29, 1.67, 3.13], [3.39, 10.49, 2.33], [4.0, 3.87, 8.13], [10.31, 4.04, 1.39], [9.61, 1.55, 7.42], [1.5, 6.75, 8.85], [6.99, 7.56, 7.8], [7.1, 1.24, 10.87], [8.34, 8.51, 3.3], [6.43, 3.88, 4.48], [9.57, 10.36, 1.05], [7.4, 4.6, 1.65], [9.73, 6.46, 9.12], [6.59, 2.69, 8.17], [8.02, 6.28, 5.4], [0.61, 1.21, 2.31], [10.32, 1.73, 10.35], [0.16, 8.14, 4.13], [8.67, 8.93, 9.5], [8.52, 3.88, 9.91], [2.76, 1.61, 8.38], [9.75, 9.37, 6.51], [7.39, 6.58, 10.44], [3.77, 5.36, 4.56], [10.25, 5.16, 4.13], [1.81, 2.65, 0.44], [3.12, 7.97, 0.47], [6.24, 1.37, 5.8], [10.64, 6.74, 6.53], [5.68, 4.14, 10.29], [1.86, 6.29, 2.43], [4.65, 8.9, 7.02], [6.18, 9.18, 4.76], [1.47, 3.7, 3.4], [0.89, 9.11, 1.87]], "N": [[5.6, 3.19, 6.44], [5.36, 10.48, 3.31], [3.22, 4.49, 6.37], [4.12, 3.22, 0.42], [8.09, 10.11, 4.6], [7.73, 1.35, 7.19], [7.29, 1.84, 4.22], [1.37, 1.14, 9.83], [8.41, 4.32, 5.19], [8.76, 6.36, 7.33], [9.36, 7.88, 5.2], [10.05, 3.07, 8.73], [2.29, 4.37, 1.65], [10.45, 2.77, 6.04], [9.22, 5.42, 2.35], [10.66, 0.21, 6.32], [2.26, 3.45, 9.11], [7.15, 3.16, 0.3], [4.28, 9.59, 0.73], [2.91, 1.04, 6.52], [3.26, 5.71, 8.71], [5.6, 10.48, 6.29], [8.09, 9.2, 7.51], [6.03, 3.45, 2.59]], "Si": [[5.48, 6.91, 5.86], [5.26, 6.33, 0.82], [7.5, 9.09, 0.82], [2.8, 1.69, 3.4], [9.08, 1.88, 1.7], [6.93, 5.18, 8.37], [0.75, 6.36, 0.23], [4.95, 0.84, 9.3], [1.62, 10.22, 4.1], [4.51, 1.52, 0.72], [2.89, 8.93, 8.82], [1.53, 6.3, 4.84]]}}, "density": {"method": "The volume that VASP's r²SCAN gave after the learned potential's quench.", "known_error": "Against 31 measured amorphous metals it was 3% high on average, and its root-mean-square error in a change was 9%.", "g_per_cm3": 8.09}, "resistivity": {"method": "Calculated by the Kubo–Greenwood formula, in r²SCAN without spin, by our plane-wave PAW DFT code, at 500 eV on a shifted 3×3×3 mesh. The formula's delta function is broadened to a half-width of 0.1 eV at 1/e of its height. The conductivity is averaged over the axes. The structure is VASP's relaxed one, with no thermal motion, so the temperature enters only by the Fermi function. Spin–orbit coupling, localisation beyond the cell, and a real sample's impurities, voids and surfaces are left out.", "known_error": "It narrowly missed our bar on 93 measured amorphous metals with under 40% of Mn, Fe and Co. It was about 10% low on average, and the root-mean-square error of the logarithm was 26% (32% among films), against 53% for one constant. By a split made afterwards, the 71 that are based on transition metals give 21% against 28%, with 83% of clearly different pairs in the right order, where our bar is 85%. All ten that measure over 300 µΩ cm came out at 0.4 to 0.7 of that. Only one of the 93 held nitrogen, and none was a boride or phosphide of an early transition metal.", "at_300_k_microohm_cm": 198.0, "at_other_broadenings_microohm_cm": {"0.05 eV": 209.0, "0.2 eV": 193.0, "0.4 eV": 183.0}, "notes_on_the_results": {"cautions": ["Among the checked alloys that were calculated at 100 to 200 µΩ cm, one constant did as well as this method (22%), so a small difference from another such alloy may not be real."]}}, "density_of_states": {"method": "Our sums over the same levels, in r²SCAN without spin, by our plane-wave PAW DFT code, each broadened by exp(−x²/s²) with s = 0.15 eV, and counting both spins.", "known_error": "It wasn't checked against measurements. A measured Sommerfeld coefficient is larger than the bare one, by the electrons' coupling to vibrations and spins.", "at_the_fermi_level_per_ev_and_atom": 0.5}, "run_times": ["r²SCAN ground state and Kubo–Greenwood sums in our DFT code (100 atoms): 146 s on 16 vCPUs (AMD EPYC)."]}